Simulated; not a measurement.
{"step": "CH2CHCH2* → CH2CHCH* + H*", "covered_by": "Al*, 4 in the cell, or 3.9 a nm²", "face": "IrAl(110)", "about": "Part of a network of reactions for the thermal atomic layer deposition of IrAl on itself. The slab was cut from the crystal at rev-vdW-DF2's lattice (a = 3.006 Å), and is 6.5 Å thick, with its lowest 50% of atoms held and Al and Ir outermost. In rev-vdW-DF2 it had the lowest surface energy, by only 1 to 3%, of 8 endings of 5 low-index faces that aren't polar, each in its smallest cell, at chemical potentials midway between those of the film's equilibria with its two neighbouring solids. In rev-vdW-DF2's tests of this slab with Cl, CO and an adatom, a finer k-mesh than the energies' moved an energy of adsorption by up to 0.04 eV (2.2%), a wider cell (where the site was the same) by 0.02 eV (1.0%), and more held layers by 0.08 eV (4.1%), where the percentages are of those energies' mean size.", "method": "Plane-wave PAW DFT in our DFT code. rev-vdW-DF2 made the structures and vibrations, from starts that learned potentials proposed, and r²SCAN+rVV10, optB88-vdW and RPBE are single points on those structures. optB88-vdW is close kin to rev-vdW-DF2, so their agreement shows little. RPBE has no dispersion, so it binds large fragments too weakly, to the slab and to each other. A star marks what is adsorbed. Energies are electronic, with no zero-point energy unless they say so. PET-MAD ran with D3 dispersion. The slab is Al32Ir32, with its lowest 32 atoms held, in a cell of 1.02 nm² by 25 Å, with a dipole correction. Its k-mesh is 2×2 shifted for structures and 3×3 for energies, which are extrapolated from a Gaussian smearing of 0.2 eV. Each energy had a search for lower electronic states. rev-vdW-DF2's also tested for a magnet, and the other methods have spin only where it found one. In a bond or a structure the slab's atoms are marked (s) and the layer's (l), and z is from the slab's highest atom under the layer alone. Atoms count as bonded within 1.22 times the sum of their covalent radii plus 0.1 Å, and hollows of different stacking aren't told apart. Wavenumbers are with the slab held still, so by the reduced mass the stretch of a bond to one of its atoms is too low, by up to about half where that atom is much the lighter. The layer is held still too, so the stretch of a heavy atom's bond to one of its light atoms can be several times too low. The layer serves as the surface. Its atoms stay near their places in the lowest arrangement found in which all touch the slab, and none of the slab's moves by over about 1.8 Å. Each energy is taken against that layer alone. Whatever the equation names is added to the whole layer. Whether such a layer would form, or last at a process's temperature, isn't tested here. Each reactant and product is at its lowest found, in a cell of its own with the whole layer.", "the_layer_alone_in_rev-vdW-DF2": {"copies_by_their_bonds": {"Al to 2 Al and 2 Ir": 4}}, "search": "The learned potential PET-MAD began 18 scans and 40 guesses with the bonds half made, and refined the lowest. DFT tried 2 of its lowest paths, and a lower one may exist. Moves between sites are taken to be faster than the step.", "known_errors": ["Against 15 barriers of small molecules on Ru, Rh, Ir and NiAl, derived from measurements (three are those of functionals that match molecular beams, one of them RPBE), the mean absolute error was 0.41 eV (46% of the mean size) in rev-vdW-DF2, 0.50 (55%) in r²SCAN+rVV10, 0.35 (39%) in optB88-vdW and 0.16 (18%) in RPBE. On average rev-vdW-DF2 put the 7 from the gas 0.56 eV (77%) too low, the 5 splittings on the surface 0.29 eV (31%) too low and the 3 recombinations 0.28 eV (22%) too high. In rev-vdW-DF2, 29 differences between them of over 0.2 eV (0.87 on average) were 58% off, and 86% had the right sign. So rev-vdW-DF2 missed our pass mark (0.2 eV and 25%, with differences under 50% off and 85% right in sign). RPBE met it. Trends between faces are barely tested. No measured case had a halogen, a precursor or a large ligand, or was on Mo or a silicide.", "That check is of clean faces. Among spectators only two values were checked, water's binding among O on Ru and CO's barrier to burning among O on Rh (with 0.44 of a layer, against the measured 0.5), and the mean absolute error was 0.18 eV (20% of the mean size) in rev-vdW-DF2, 0.33 (37%) in r²SCAN+rVV10, 0.18 (21%) in optB88-vdW and 0.27 (30%) in RPBE. These are too few for a pass.", "A lower arrangement may exist. A fragment that is no step's reactant has seldom had such a start.", "Of 161 random states and tops on covered faces, a search twice as long from another seed found one lower by over 0.1 eV for 29 (18%), by 1.12 eV at most, and only a higher one for 25. It found one for 1 of the 2 that had none.", "In 14 random cases with no spin in the narrower cells, VASP's r²SCAN+rVV10 gave the saddles' heights over their two ends within 0.008 eV of this program's on average (1.0% of their mean size), and 0.04 eV at worst."], "outcome": "The top is a saddle that was converged on DFT's forces, with a negative curvature along its mode. DFT relaxations from its two sides gave the structures before and after it. Those could stop at 0.05 eV/Å, so either may be a shelf and no true minimum.", "top_above_the_reactants_eV": {"covered": {"rev-vdW-DF2": 1.08, "r²SCAN+rVV10": 1.14, "optB88-vdW": 1.12, "RPBE": 1.21, "range": "0.13 eV, 11% of their mean size (0.06 eV without RPBE)"}, "clean": {"rev-vdW-DF2": 0.9, "r²SCAN+rVV10": 0.88, "optB88-vdW": 0.94, "RPBE": 0.93}}, "top_above_the_products_eV": {"covered": {"rev-vdW-DF2": 1.3, "r²SCAN+rVV10": 1.42, "optB88-vdW": 1.4, "RPBE": 1.42, "range": "0.12 eV, 9% of their mean size (0.12 eV without RPBE)"}, "clean": {"rev-vdW-DF2": 0.65, "r²SCAN+rVV10": 0.66, "optB88-vdW": 0.68, "RPBE": 0.64}}, "reaction_energy_eV": {"covered": {"rev-vdW-DF2": -0.22, "r²SCAN+rVV10": -0.28, "optB88-vdW": -0.29, "RPBE": -0.21, "range": "0.08 eV, 32% of their mean size (0.07 eV without RPBE)", "signs": "agree"}, "clean": {"rev-vdW-DF2": 0.25, "r²SCAN+rVV10": 0.22, "optB88-vdW": 0.27, "RPBE": 0.29}}, "rise_of_the_top_from_the_clean_face_eV": {"rev-vdW-DF2": -0.19, "r²SCAN+rVV10": -0.27, "optB88-vdW": -0.32, "RPBE": -0.57, "range": "0.38 eV, 113% of their mean size (0.13 eV without RPBE)", "signs": "agree"}, "rates": {"about": "By transition-state theory, at kT/h over the highest in free energy of the top and the two sides, with no tunnelling, diffusion or count of equivalent paths. Where two fragments meet, a constant is per site, and is to be multiplied by both coverages. The adsorbate's atoms vibrate harmonically on a rigid slab, with imaginary modes and those under 50 cm⁻¹ raised to that, which understates the entropy of what is loosely bound. They leave out the layer's own vibrations and the entropy of its arrangements.", "°C": [200, 300, 400], "forward": {"rev-vdW-DF2_zero_point_change_to_the_top_eV": -0.16, "rev-vdW-DF2_prefactor_over_the_top_at_300_°C_per_s": "2.7e+12", "log10_rate_constant_per_s": {"rev-vdW-DF2": [2.6, 4.4, 5.6], "r²SCAN+rVV10": [2.0, 3.8, 5.1], "optB88-vdW": [2.2, 4.0, 5.3], "RPBE": [1.2, 3.2, 4.6], "range": [1.4, 1.2, 1.0], "range_without_RPBE": [0.6, 0.6, 0.5]}}, "backward": {"rev-vdW-DF2_zero_point_change_to_the_top_eV": -0.03, "rev-vdW-DF2_prefactor_over_the_top_at_300_°C_per_s": "4.3e+12", "log10_rate_constant_per_s": {"rev-vdW-DF2": [-0.9, 1.5, 3.2], "r²SCAN+rVV10": [-2.2, 0.4, 2.3], "optB88-vdW": [-2.0, 0.6, 2.4], "RPBE": [-2.2, 0.4, 2.3], "range": [1.3, 1.1, 0.9], "range_without_RPBE": [1.3, 1.1, 0.9]}}}, "in_rev-vdW-DF2": {"apart": {"CH2CHCH2*": "C to 1 Al (×2)", "CH2CHCH*": "C to 1 Al (×3)", "H*": "H to 1 Al"}, "along_the_path": {"before": {"eV_against_the_top_on_the_structures_mesh": -0.35, "parting_C1–H3_Å": 1.11, "bonded": "C to 1 Al (×2)"}, "top": {"eV_against_the_top_on_the_structures_mesh": 0.0, "parting_C1–H3_Å": 1.34, "bonded": "C to 1 Al (×2); H to 1 Al"}, "after": {"eV_against_the_top_on_the_structures_mesh": -0.97, "parting_C1–H3_Å": 2.6, "bonded": "C to 1 Al (×2); H to 1 Ir"}}, "at_the_top": {"bonds_to_the_slab_Å": {"C1–Al(l)": [1.99], "H3–Al(l)": [1.92], "C6–Al(l)": [2.06]}, "own_bonds_Å": {"C1–H2": 1.1, "C1–H3": 1.34, "C1–C4": 1.41, "C4–H5": 1.1, "C4–C6": 1.45, "C6–H7": 1.1, "C6–H8": 1.1}, "bader_charge_e": -1.19, "bader_charges_e": {"C1": -0.71, "H2": 0.03, "H3": 0.02, "C4": -0.02, "H5": 0.02, "C6": -0.58, "H7": 0.02, "H8": 0.02}, "work_function_eV": {"the_layer_alone": 4.16, "with_it": 3.77}, "wavenumbers_cm-1": "867i 105 132 183 315 379 420 520 629 699 828 923 979 1034 1146 1196 1220 1317 1388 1445 2921 2981 2999 3019", "structure_Å": "C1 0.00 0.00 3.05; H2 -0.97 -0.30 3.49; H3 -0.25 -0.41 1.81; C4 1.11 -0.60 3.67; H5 0.92 -1.45 4.33; C6 2.50 -0.25 3.48; H7 3.17 -0.61 4.28; H8 2.68 0.82 3.27; Al(l) -0.04 1.50 1.75; Al(l) 3.21 -0.99 1.69"}}, "run_times": ["a search for a fragment's layers with the learned potential PET-MAD (84 atoms): 885 s on 16 vCPUs (AMD EPYC).", "anneals by molecular dynamics, and relaxations with a learned potential, and not DFT (68 atoms): 103 s on one shared H100.", "relaxations with a learned potential, and not DFT (68 atoms): 1 s on one shared H100.", "rev-vdW-DF2 relaxation of a slab in our DFT code, 4 runs (68 atoms): 38 to 52 s each on 16 vCPUs (AMD EPYC).", "rev-vdW-DF2 single point on a slab in our DFT code, with a search for lower electronic states, 4 runs (68 to 76 atoms): 30 to 540 s each on 16 vCPUs (AMD EPYC, Intel Xeon).", "a search for a fragment's poses with the learned potential PET-MAD (76 atoms): 657 s on 16 vCPUs (Intel Xeon).", "a search for a step's saddles with the learned potential PET-MAD (76 atoms): 666 s on 16 vCPUs (AMD EPYC).", "rev-vdW-DF2 search for a saddle and its ends in our DFT code, with the learned potential PET-MAD choosing the steps (76 atoms): 396 s on 16 vCPUs (AMD EPYC).", "r²SCAN+rVV10 single point on a slab in our DFT code, with a search for lower electronic states, 2 runs (68 to 76 atoms): 104 to 124 s each on 16 vCPUs (AMD EPYC).", "optB88-vdW single point on a slab in our DFT code, with a search for lower electronic states, 2 runs (68 to 76 atoms): 60 to 75 s each on 16 vCPUs (Intel Xeon).", "RPBE single point on a slab in our DFT code, with a search for lower electronic states, 2 runs (68 to 76 atoms): 22 to 34 s each on 16 vCPUs (AMD EPYC).", "rev-vdW-DF2 force constants of an adsorbate by finite differences in our DFT code, 2 runs (76 atoms): 590 to 669 s each on 16 vCPUs (Intel Xeon)."]}